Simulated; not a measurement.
{"fragment": "HCOOH", "formula": "CH2O2", "covered_by": "Cl*, 6 in the cell, or 5.9 a nm²", "face": "Ru(0001)", "about": "Part of a network of reactions for the thermal atomic layer deposition of Ru on itself. The slab was cut from the crystal at rev-vdW-DF2's lattice (a = 2.711, c = 4.276 Å), and is 6.4 Å thick, with its lowest 50% of atoms held. In rev-vdW-DF2's tests of this slab with Cl, CO and an adatom, a finer k-mesh than the energies' moved an energy of adsorption by up to 0.01 eV (0.5%), a wider cell (where the site was the same) by 0.01 eV (0.6%), and more held layers by 0.07 eV (3.3%), where the percentages are of those energies' mean size.", "method": "Plane-wave PAW DFT in our DFT code. rev-vdW-DF2 made the structures and vibrations, from starts that learned potentials proposed, and r²SCAN+rVV10, optB88-vdW and RPBE are single points on those structures. optB88-vdW is close kin to rev-vdW-DF2, so their agreement shows little. RPBE has no dispersion, so it binds large fragments too weakly, to the slab and to each other. A star marks what is adsorbed. Energies are electronic, with no zero-point energy unless they say so. PET-MAD ran with D3 dispersion. The slab is Ru64, with its lowest 32 atoms held, in a cell of 1.02 nm² by 25 Å, with a dipole correction. Its k-mesh is 2×2 shifted for structures and 3×3 shifted for energies, which are extrapolated from a Gaussian smearing of 0.2 eV. Each energy had a search for lower electronic states. rev-vdW-DF2's also tested for a magnet, and the other methods have spin only where it found one. In a bond or a structure the slab's atoms are marked (s) and the layer's (l), and z is from the slab's highest atom under the layer alone. Atoms count as bonded within 1.22 times the sum of their covalent radii plus 0.1 Å, and hollows of different stacking aren't told apart. Wavenumbers are with the slab held still, so by the reduced mass the stretch of a bond to one of its atoms is too low, by up to about half where that atom is much the lighter. The layer is held still too, so the stretch of a heavy atom's bond to one of its light atoms can be several times too low. The layer's copies are spectators, and whatever the equation names is added to them. Every structure has that same count, which stay whole on the slab but are arranged anew, and its energy is taken against the layer alone, as its own search arranged it, which needn't be the lowest way. What is added can squeeze the spectators into the rest of a small cell, which can cost more than on a wide face at this coverage. Only a metal atom that is added, bare or in a complex, may bond to spectators, and not if one of its ligands is their like. Any other bond to one counts as another species, and so as another step. Whether such a layer would form, or last at a process's temperature, isn't tested here.", "the_layer_alone_in_rev-vdW-DF2": {"copies_by_their_bonds": {"Cl to 3 Ru": 4, "Cl to 2 Ru": 2}}, "known_errors": ["Against 9 binding energies of H, O and small molecules on Ru, Rh and Ir, derived from measurements, the mean absolute error was 0.33 eV (29% of the mean size) in rev-vdW-DF2, 0.49 (43%) in r²SCAN+rVV10, 0.33 (29%) in optB88-vdW and 0.29 (25%) in RPBE. In rev-vdW-DF2, all of them were too strong. RPBE's error is mostly that of NH₃ and two alkanes, which it binds too weakly or not at all. In rev-vdW-DF2, 7 differences between them of over 0.2 eV (0.61 on average) were 25% off, and 100% had the right sign. So rev-vdW-DF2 missed our pass mark (0.2 eV and 25%, with differences under 50% off and 85% right in sign). Trends between faces are barely tested. No measured case had a halogen, a precursor or a large ligand, or was on Mo or a compound.", "That check is of clean faces. Among spectators only two values were checked, water's binding among O on Ru and CO's barrier to burning among O on Rh (with 0.44 of a layer, against the measured 0.5), and the mean absolute error was 0.18 eV (20% of the mean size) in rev-vdW-DF2, 0.33 (37%) in r²SCAN+rVV10, 0.18 (21%) in optB88-vdW and 0.27 (30%) in RPBE. These are too few for a pass.", "A lower arrangement may exist. A fragment that is no step's reactant has seldom had such a start.", "Of 161 random states and tops on covered faces, a search twice as long from another seed found one lower by over 0.1 eV for 29 (18%), by 1.12 eV at most, and only a higher one for 25. It found one for 1 of the 2 that had none.", "In 14 random cases with no spin in the narrower cells, VASP's r²SCAN+rVV10 gave the saddles' heights over their two ends within 0.008 eV of this program's on average (1.0% of their mean size), and 0.04 eV at worst."], "search": "The learned potential PET-MAD relaxed 72 starts, and then 32 changes to the lowest. Another learned potential relaxed the lowest again. DFT relaxed 5 of the proposed structures.", "reaction": "HCOOH(g) → HCOOH*", "its_energy_eV": {"covered": {"rev-vdW-DF2": -0.84, "r²SCAN+rVV10": -1.03, "optB88-vdW": -0.94, "RPBE": -0.05, "range": "0.98 eV, 137% of their mean size (0.19 eV without RPBE)", "signs": "agree"}, "clean": {"rev-vdW-DF2": -0.84, "r²SCAN+rVV10": -1.02, "optB88-vdW": -0.86, "RPBE": -0.19}}, "rise_from_the_clean_face_eV": {"rev-vdW-DF2": 0.0, "r²SCAN+rVV10": -0.01, "optB88-vdW": -0.08, "RPBE": 0.14, "range": "0.22 eV, of values near zero (0.08 eV without RPBE)", "signs": "differ, but only by RPBE's"}, "in_rev-vdW-DF2": {"bonded": "O to 1 Ru", "bonded_on_the_clean_face": "O to 1 Ru", "bonds_to_the_slab_Å": {"O1–Ru(s)": [2.16]}, "own_bonds_Å": {"O1–C2": 1.24, "C2–H3": 1.1, "C2–O4": 1.31, "O4–H5": 1.01}, "bader_charge_e": -0.01, "bader_charges_e": {"O1": -1.14, "C2": 1.57, "H3": 0.11, "O4": -1.09, "H5": 0.54}, "work_function_eV": {"the_layer_alone": 5.26, "with_it": 4.81}, "wavenumbers_cm-1": "81 97 121 126 254 263 648 725 974 1158 1310 1358 1618 2979 3026", "to_the_nearest_spectators_Å": ["O1–Cl(l) 3.16", "O4–Cl(l) 3.20", "O4–Cl(l) 3.21"], "structure_Å": "O1 0.00 0.00 2.18; C2 -0.06 -0.73 3.17; H3 -0.12 -0.30 4.18; O4 -0.07 -2.04 3.18; H5 0.00 -2.38 2.23; Ru(s) 0.07 -0.29 0.04; Cl(l) 2.85 1.34 1.93; Cl(l) 2.87 -2.62 2.05; Cl(l) -2.63 -3.53 1.93"}, "run_times": ["a search for a fragment's layers with the learned potential PET-MAD (77 atoms): 969 s on 16 vCPUs (AMD EPYC).", "anneals by molecular dynamics, and relaxations with a learned potential, and not DFT (70 atoms): 92 s on one shared H100.", "relaxations with a learned potential, and not DFT, 2 runs (70 to 75 atoms): 1 to 2 s each on one shared H100.", "rev-vdW-DF2 relaxation of a slab in our DFT code, 9 runs (70 to 75 atoms): 33 to 178 s each on 16 vCPUs (AMD EPYC, Intel Xeon).", "rev-vdW-DF2 single point on a slab in our DFT code, with a search for lower electronic states, 4 runs (70 to 75 atoms): 27 to 489 s each on 16 vCPUs (AMD EPYC, Intel Xeon).", "a search for a fragment's poses with the learned potential PET-MAD (69 atoms): 489 s on 16 vCPUs (AMD EPYC).", "a search for a fragment's poses among spectators with the learned potential PET-MAD (75 atoms): 377 s on 16 vCPUs (AMD EPYC).", "r²SCAN+rVV10 single point on a slab in our DFT code, with a search for lower electronic states, 2 runs (70 to 75 atoms): 141 to 255 s each on 16 vCPUs (AMD EPYC).", "optB88-vdW single point on a slab in our DFT code, with a search for lower electronic states, 2 runs (70 to 75 atoms): 41 to 197 s each on 16 vCPUs (AMD EPYC, Intel Xeon).", "RPBE single point on a slab in our DFT code, with a search for lower electronic states, 2 runs (70 to 75 atoms): 38 to 44 s each on 16 vCPUs (AMD EPYC).", "rev-vdW-DF2 force constants of an adsorbate by finite differences in our DFT code (75 atoms): 423 s on 16 vCPUs (AMD EPYC)."]}